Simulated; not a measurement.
{"formula": "Y(CN2)F", "space_group": "P2_1/m", "property": "point defect", "of": {"defect": "N vacancy", "site": ["N", "2e", 0.5595, 0.25, 0.7831]}, "method": {"name": "r²SCAN supercell at one k-point, searched from several starting structures in PBEsol, corrected for its size, and set against HSE06's band edges", "program": "VASP 6.6.1, with our DFT code for the band edges and the permittivity, and pydefect 0.10.1 for the correction", "known_error": "Seven anion vacancies' levels were 0.6 eV from measured ones on average; formation energies were 0.5 eV off for Schottky and Frenkel pairs, nearly all in halides, and a like calculation of neutral oxygen vacancies was 0.8 eV off."}, "notes": ["The remaining notes are on the crystal's structure and ground state.", "The gap in r²SCAN is typically 20 to 30% too narrow, by our tests."], "caution": "Some of these results are doubtful; see the notes after them.", "values": {"host_band_gap_eV": 4.56, "stable_charges": [1, 0, -1], "further_charges_may_be_stable": true, "transition_levels": [{"charges": "+1/0", "above_valence_band_eV": 3.75, "below_conduction_band_eV": 0.81}, {"charges": "0/-1", "above_valence_band_eV": 4.16, "below_conduction_band_eV": 0.4}], "formation_energy_with_fermi_level_at_valence_band_top_eV": {"+1": -0.68, "0": 3.07, "-1": 7.23}, "formation_energy_with_fermi_level_in_mid_gap_eV": 1.6, "growth_for_these_energies": {"chemical_potentials_from_elements_at_0_K_eV": {"N": -0.61}, "in_equilibrium_with": ["the phases into which the crystal would decompose, in its place", "elemental C", "solid Y₂(CN₂)₃ (structure by analogy)", "solid YN from the Materials Project"]}, "unpaired_electrons": {"+1": 0, "0": 1, "-1": 2}, "capture_of_a_carrier": {"charge_before": 0, "captures": "hole", "zero_phonon_line_eV": 3.75, "relaxation_energy_eV": 0.89, "mean_phonon_energy_meV": 119, "huang_rhys_factor": null, "classical_barrier_to_nonradiative_capture_eV": 2.3, "emission_peak_if_radiative_eV": 2.86, "emission_width_at_300_K_eV": 0.77}}, "structure": {"cell": {"a": 5.421, "b": 3.504, "c": 6.452, "beta": 97.38}, "sites": [["Y", "2e", 0.1443, 0.25, 0.2687], ["C", "2e", 0.3517, 0.25, 0.8318], ["N", "2e", 0.1381, 0.25, 0.8803], ["N", "2e", 0.5595, 0.25, 0.7831], ["F", "2e", 0.8346, 0.25, 0.4867]], "relaxed_in": "r²SCAN", "starting_structure": "a calculated one from the Alexandria database"}, "ground_state": {"method": "r²SCAN", "program": "our DFT code", "energy_above_hull_meV_per_atom": 12, "magnetic_order": "none"}, "notes_on_the_results": {"notes": ["Charges from +3 to −1 were calculated, in a supercell of 80 atoms whose images lie 10.5 Å apart. There, at one mean-value k-point, away from Γ, VASP relaxed ten defect structures with PBEsol, and then, with r²SCAN, the best at each charge that the defect held. A relaxation stops, often at its first step in the second functional, once it is predicted to gain under 4 meV more in the first or 8 meV in the second, and that gain is counted. One that runs out of steps may have up to 50 meV left. The size correction (after Kumagai and Oba) uses a static permittivity of 8.2 to 13.9 by axis. Of two sites it is on the one that is lowest at a charge of +3, by 0.04 eV in PBEsol. Its other charges were started only there, and on another site its levels may differ.", "Aligned by the mean electrostatic potential, HSE06's valence-band top lies 0.49 eV below r²SCAN's, and its conduction-band bottom 0.32 eV above r²SCAN's, whose gap is 3.75 eV with the supercell's settings. Unless it is said below, a deep level stays put while those edges move, so its depth changes by that edge's shift.", "At a charge of +1, its nearest C (at first 1.21 Å away) moves about 0.25 Å inwards. At a charge of 0, with one unpaired electron and 72% of the atoms' spin on one C, two Y and one N, its nearest C (at first 1.21 Å away) moves about 0.35 Å inwards. At a charge of −1, with two unpaired electrons and 47% of the atoms' spin on one C and one Y, its nearest C (at first 1.21 Å away) moves about 0.35 Å inwards.", "By these energies the crystal can't form from F₂ and N₂ at 1000 K and 1 bar (−1.09 eV for F and −1.03 eV for N), so, of the growths that its competing phases allow, the one that needs the least of those gases is taken, whether or not it is the best. These energies put the crystal 12 meV per atom above its competing phases of other formulas, which is within the functional's error, so it is taken as level with them, which narrows the chemical potentials' range or fixes them.", "At a charge of 0 the defect can capture a hole from the valence-band top, which frees 3.75 eV. The atoms then move, by 3.1 amu^½ Å in mass-weighted distance, and give 0.89 eV to phonons, so the emission peaks at 2.86 eV. Of that relaxation, 0.36 eV is the correction for the cell's size, mostly for the ions' polarisation beyond it. The motion and its forces are only those within the cell. By the forces that set off that motion, the phonons' mean energy is 119 meV, and so the Huang–Rhys factor is 7.4. That makes the band 0.77 eV wide at half its height in the cold, and 0.77 eV at 300 K. The two states' parabolas cross 2.3 eV up, which is the classical barrier to capture without light. Any error in HSE06's gap passes into these energies. Stiff modes rule the phonons' mean energy, and far softer ones the atoms' motion, so that Huang–Rhys factor can't be trusted. The hole is taken from its band's edge, though by this method it first traps itself in this crystal, by 0.30 eV, which would lower the zero-phonon line by as much. In our tests in GaN, this method's emission peaks were 0.15 to 0.9 eV too low.", "With the Fermi level at the valence-band top, F on N's site and a distant vacancy of F together cost 1.2 eV less, so there this vacancy may turn into such a pair.", "With the Fermi level less than 0.68 eV above the valence-band top its energy is below zero, so it would form until it had pushed the Fermi level back.", "Each charge's spin was chosen at a k-point that splits degenerate levels, and in PBEsol unless another came close there, so a higher one may be the true one. HSE06 often makes so wide a gap too narrow, by a few tenths of an eV or, in the widest, by over 2 eV, so levels may lie further from one edge or both than is given, and one just inside the true gap may be missed. The edges' error also passes into the formation energies of charged states, and of those with a shallow or localised carrier."]}, "run_times": {"this_property": ["Our DFT code, r²SCAN single point (10 atoms, 80 k-points): 6 s on 4 vCPUs (Intel Xeon).", "Our DFT code, HSE06 single point with band energies (10 atoms, 48 k-points, bands at 1 k-point): 19 s on 16 vCPUs (AMD EPYC).", "Our DFT code, r²SCAN single point with band energies (10 atoms, 160 k-points, bands at 4 k-points): 9 s on 4 vCPUs (Intel Xeon).", "Our DFT code, r²SCAN DFPT Γ-point phonons, permittivity and Born charges with their ground state (10 atoms, 80 k-points, further k-points of its own for the field's response): 14 s on 16 vCPUs (AMD EPYC).", "pydefect, finite-size charge corrections, 12 runs: 2 to 3 s each on 4 vCPUs, summing to 31 s.", "Its runs, timed or not, include those on the perfect crystal, and any on an element, but not those behind its hull of competing phases."]}}